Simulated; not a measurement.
{"formula": "MnVF5", "space_group": "C2/c", "property": "infrared spectrum", "method": {"name": "r²SCAN+U (U = 1.7 eV on Mn and 1 eV on V), from the harmonic vibrations at Γ and the Born charges, with those charges from Berry phases, and with the electronic permittivity in HSE06", "program": "dft", "known_error": "In our tests of r²SCAN on 200 measured infrared and Raman lines of 41 crystals, half of the frequencies were within 1.6% and nine in ten within 7%, soft ones worst, but no intensity was compared with a measurement; none of those tests was on a magnet."}, "notes": ["In our tests HSE06's electronic permittivity was 5% below the measured one in MnO, and 7 to 25% below PBEsol+U's in four oxides.", "By symmetry, the optical modes are 8Ag + 10Bg, seen in Raman spectra alone; and 10Au + 11Bu, seen in infrared spectra alone.", "Only a few kinds of bond are examined in naming a mode's motion, so it may also stretch others.", "The lines are at their harmonic, transverse frequencies. Stability away from Γ wasn't calculated. Intensities are areas, averaged over directions and for a mole of the formula as it's written. A relative one has the largest as 100, and is null where symmetry forbids the line. Brackets give the direction of the field that is absorbed. Only the main shares of the kinetic energy are given.", "The remaining notes are on the crystal's structure and ground state.", "In our tests on five chlorides and bromides, the gap in r²SCAN with a U was up to 1.5 eV too narrow. We have tested no fluoride, whose gap may be several eV too narrow.", "r²SCAN+U can choose the wrong magnetic order, or give one to a crystal that really has none."], "values": {"infrared_active_lines": 21, "strongest_line_cm-1": 544, "its_intensity_km_per_mol": 808, "total_intensity_km_per_mol": 2464, "highest_polar_longitudinal_frequency_cm-1": 707, "lines": [{"frequency_cm-1": 46, "symmetry": "Bg", "relative_intensity": null, "raman_active": true, "kinetic_energy": "F 99%"}, {"frequency_cm-1": 59, "symmetry": "Bg", "relative_intensity": null, "raman_active": true, "kinetic_energy": "F 99%"}, {"frequency_cm-1": 82, "symmetry": "Bu (⊥ b)", "relative_intensity": 6, "raman_active": false, "kinetic_energy": "F 60%, Mn 25%"}, {"frequency_cm-1": 84, "symmetry": "Ag", "relative_intensity": null, "raman_active": true, "kinetic_energy": "F 100%"}, {"frequency_cm-1": 122, "symmetry": "Bu (⊥ b)", "relative_intensity": 8, "raman_active": false, "kinetic_energy": "F 54%, Mn 38%"}, {"frequency_cm-1": 125, "symmetry": "Au (∥ b)", "relative_intensity": 6, "raman_active": false, "kinetic_energy": "F 89%"}, {"frequency_cm-1": 126, "symmetry": "Bg", "relative_intensity": null, "raman_active": true, "kinetic_energy": "F 54%, Mn 46%"}, {"frequency_cm-1": 142, "symmetry": "Ag", "relative_intensity": null, "raman_active": true, "kinetic_energy": "F 97%"}, {"frequency_cm-1": 149, "symmetry": "Au (∥ b)", "relative_intensity": 17, "raman_active": false, "kinetic_energy": "F 74%, Mn 20%"}, {"frequency_cm-1": 163, "symmetry": "Bu (⊥ b)", "relative_intensity": 2, "raman_active": false, "kinetic_energy": "F 95%"}, {"frequency_cm-1": 171, "symmetry": "Ag", "relative_intensity": null, "raman_active": true, "kinetic_energy": "Mn 88%"}, {"frequency_cm-1": 173, "symmetry": "Au (∥ b)", "relative_intensity": 0, "raman_active": false, "kinetic_energy": "F 92%"}, {"frequency_cm-1": 188, "symmetry": "Ag", "relative_intensity": null, "raman_active": true, "kinetic_energy": "F 96%"}, {"frequency_cm-1": 203, "symmetry": "Bu (⊥ b)", "relative_intensity": 0, "raman_active": false, "kinetic_energy": "F 89%"}, {"frequency_cm-1": 209, "symmetry": "Au (∥ b)", "relative_intensity": 1, "raman_active": false, "kinetic_energy": "F 77%, V 18%"}, {"frequency_cm-1": 217, "symmetry": "Bu (⊥ b)", "relative_intensity": 7, "raman_active": false, "kinetic_energy": "F 61%, V 28%"}, {"frequency_cm-1": 219, "symmetry": "Bg", "relative_intensity": null, "raman_active": true, "kinetic_energy": "F 79%, Mn 21%"}, {"frequency_cm-1": 230, "symmetry": "Bu (⊥ b)", "relative_intensity": 13, "raman_active": false, "kinetic_energy": "F 66%, Mn 23%"}, {"frequency_cm-1": 231, "symmetry": "Bg", "relative_intensity": null, "raman_active": true, "kinetic_energy": "Mn 71%, F 29%"}, {"frequency_cm-1": 245, "symmetry": "Ag", "relative_intensity": null, "raman_active": true, "kinetic_energy": "F 98%"}, {"frequency_cm-1": 248, "symmetry": "Bg", "relative_intensity": null, "raman_active": true, "kinetic_energy": "F 50%, Mn 50%"}, {"frequency_cm-1": 263, "symmetry": "Au (∥ b)", "relative_intensity": 0, "raman_active": false, "kinetic_energy": "F 59%, V 39%"}, {"frequency_cm-1": 271, "symmetry": "Bg", "relative_intensity": null, "raman_active": true, "kinetic_energy": "F 96%"}, {"frequency_cm-1": 274, "symmetry": "Au (∥ b)", "relative_intensity": 7, "raman_active": false, "kinetic_energy": "F 52%, Mn 32%, V 16%"}, {"frequency_cm-1": 304, "symmetry": "Bu (⊥ b)", "relative_intensity": 15, "raman_active": false, "kinetic_energy": "F 51%, V 48%"}, {"frequency_cm-1": 315, "symmetry": "Au (∥ b)", "relative_intensity": 0, "raman_active": false, "kinetic_energy": "F 50%, V 49%"}, {"frequency_cm-1": 317, "symmetry": "Ag", "relative_intensity": null, "raman_active": true, "kinetic_energy": "F 98%"}, {"frequency_cm-1": 344, "symmetry": "Bu (⊥ b)", "relative_intensity": 0, "raman_active": false, "kinetic_energy": "V 42%, Mn 38%, F 20%"}, {"frequency_cm-1": 438, "symmetry": "Au (∥ b)", "relative_intensity": 1, "raman_active": false, "kinetic_energy": "V 64%, F 34%", "motion": "stretches V–F"}, {"frequency_cm-1": 459, "symmetry": "Ag", "relative_intensity": null, "raman_active": true, "kinetic_energy": "F 100%", "motion": "stretches V–F"}, {"frequency_cm-1": 473, "symmetry": "Bg", "relative_intensity": null, "raman_active": true, "kinetic_energy": "F 99%", "motion": "stretches V–F"}, {"frequency_cm-1": 478, "symmetry": "Bu (⊥ b)", "relative_intensity": 21, "raman_active": false, "kinetic_energy": "F 62%, V 37%", "motion": "stretches V–F"}, {"frequency_cm-1": 490, "symmetry": "Au (∥ b)", "relative_intensity": 62, "raman_active": false, "kinetic_energy": "F 54%, V 45%", "motion": "stretches V–F"}, {"frequency_cm-1": 506, "symmetry": "Bg", "relative_intensity": null, "raman_active": true, "kinetic_energy": "F 98%", "motion": "stretches V–F"}, {"frequency_cm-1": 522, "symmetry": "Bu (⊥ b)", "relative_intensity": 26, "raman_active": false, "kinetic_energy": "F 77%, V 23%", "motion": "stretches V–F"}, {"frequency_cm-1": 544, "symmetry": "Bu (⊥ b)", "relative_intensity": 100, "raman_active": false, "kinetic_energy": "F 71%, V 28%", "motion": "stretches V–F"}, {"frequency_cm-1": 584, "symmetry": "Au (∥ b)", "relative_intensity": 9, "raman_active": false, "kinetic_energy": "F 72%, V 28%", "motion": "stretches V–F"}, {"frequency_cm-1": 589, "symmetry": "Ag", "relative_intensity": null, "raman_active": true, "kinetic_energy": "F 100%", "motion": "stretches V–F"}, {"frequency_cm-1": 605, "symmetry": "Bg", "relative_intensity": null, "raman_active": true, "kinetic_energy": "F 97%", "motion": "stretches V–F"}]}, "structure": {"cell": {"a": 8.726, "b": 6.284, "c": 7.536, "beta": 115.94}, "sites": [["Mn", "4e", 0, 0.4613, 0.25], ["V", "4a", 0, 0, 0], ["F", "4e", 0, 0.1075, 0.25], ["F", "8f", 0.0199, 0.2995, 0.9612], ["F", "8f", 0.2404, 0.0318, 0.6297]], "relaxed_in": "r²SCAN+U (U = 1.7 eV on Mn and 1 eV on V)", "starting_structure": "a calculated one from the Alexandria database"}, "ground_state": {"method": "r²SCAN+U", "program": "dft", "energy_above_hull_meV_per_atom": 6, "magnetic_order": "ferromagnetic"}, "notes_on_the_results": {"notes": ["The Born charges, as means over directions and each element's atoms, are 2.52 for Mn, 3.42 for V and −1.19 for F. A line's dipole needn't follow from the mean Born charges, since their principal values run from −2.34 to −0.50 for F."]}, "run_times": {"this_property": ["r²SCAN+U finite-difference Γ-point phonons with their ground state (14 atoms, 75 k-points, spin-polarised): 6.5 min on 16 vCPUs (Intel Xeon).", "r²SCAN+U single point with Berry-phase polarisation, 22 runs (14 atoms, 144 k-points, spin-polarised): 25 to 84 s each on 16 vCPUs (Intel Xeon), summing to 20 min.", "HSE06 single point (14 atoms, 30 k-points, spin-polarised): 3.9 min on 16 vCPUs (Intel Xeon).", "HSE06 DFPT permittivity and Born charges with their ground state (14 atoms, 30 k-points, further k-points of its own for the field's response, spin-polarised): 3.0 min on 32 vCPUs (Intel Xeon).", "Together these used 9.6 vCPU-hours."]}}